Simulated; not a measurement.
{"material": "I4/mcm Ta₂B(001) on I4/mmm Pt₂Si(100)", "family": "joints between two conductors", "design": {"substrate": "Pt2Si", "film": "Ta2B", "fit": 1}, "method": "One abrupt interface between two stoichiometric slabs in vacuum, at 0 K, with the film strained to the substrate. Indices are on the axes of each space group's standard setting. Each crystal was relaxed beforehand in r²SCAN+rVV10 in VASP. The learned potential PET-MAD ranked its faces and endings, and with D3 chose the arrangement, and but for magnetic metals and some other magnets set the film's thinning and inner displacements and each slab's far face, which DFT holds as they are. r²SCAN+rVV10 in our DFT code (PAW, 480 eV, dipole correction) relaxed up to 6 Å on each side of the interface, and the same atoms of each slab alone, for up to three pairs of endings. The values are those of the pair with the highest work of separation less the cost of its two cuts, which is the potential's less what the bare slabs gain in DFT.", "check_against_measurements": {"summary": "The works were compared with published values for 30 pairs. The 6 pairs of solid elements, whose values rest on estimated surface energies, were 0.27 J/m² off (root mean square), but the 24 of a metal on a carbide, nitride or boride, mostly measured as liquid drops and then raised by 28% (the median by which the solid metals' calculated surface energies exceed their liquids' measured surface tensions), were 1.3 J/m² too high on average, and their differences hardly beat predicting none (1.15 against 1.26 J/m²). The work functions of 41 faces, nearly all of elements, were 0.31 eV off, and 0.11 eV too low on average. Works between other compounds, and the distance, are unchecked. About a fifth of the library was added after this comparison: most of its magnets, ordered alloys and semimetals, every crystal of over 24 atoms, and those with Pr, Nd or a noble gas.", "properties": {"work of separation": {"bar": "missed, with an error in a change of 1.18 J/m², against a bar of 0.45 and 1.44 for predicting no change", "least_change_taken_as_resolved": "1.45 J/m²"}, "contact potential": {"bar": "missed, with an error in a change of 0.41 eV, against a bar of 0.30 and 0.82 for predicting no change", "least_change_taken_as_resolved": "0.45 eV"}}}, "warnings": ["Nothing tests how far the two crystals would react in time, or whether this interface could be grown. Other faces, endings or oxygen contents can give very different values."], "caution": "Some of these results are doubtful; see the notes after them.", "substrate": {"formula": "Pt2Si", "space_group": "I4/mmm", "lattice_lengths_A": [3.938, 3.938, 5.954], "face": "(100)", "cells_in_the_ending": 1, "outer_planes_before_relaxing": "Pt₂Si, Pt₂Si at 2.0 Å", "on_the_relaxed_bare_face": "each element's outermost atom lies at a depth of 0.0 Å for Si and 0.1 Å for Pt", "bare_work_function_eV": 5.33}, "film": {"formula": "Ta2B", "space_group": "I4/mcm", "lattice_lengths_A": [5.768, 5.768, 4.861], "face": "(001)", "cells_in_the_ending": 1, "outer_planes_before_relaxing": "Ta₄, B₂ at 1.2 Å, Ta₄ at 2.4 Å", "on_the_relaxed_bare_face": "each element's outermost atom lies at a depth of 0.0 Å for Ta and 1.1 Å for B", "note": "The lattice lengths are the unstrained crystal's, and the bare levels the strained film's.", "bare_work_function_eV": 4.89}, "fit": "2 cells of Ta₂B(001) on 3 of Pt₂Si(100), with [010] along [001], in 70.3 Å² and 114 atoms; the film is strained by +3.2% and +2.4% in the plane and −2.1% along its normal", "values": {"work_of_separation_J_per_m2": 4.62, "shortest_distance_across_A": 2.6, "contact_potential_eV": -0.44}, "standard_errors": {}, "definitions": {"work_of_separation_J_per_m2": "The energy to part the interface into two relaxed slabs, with the film still strained.", "shortest_distance_across_A": "The shortest distance between an atom of the substrate and one of the film.", "contact_potential_eV": "The film's work function less the substrate's, on the bare faces that join."}, "search": ["the learned potential PET-MAD, with D3's dispersion, relaxed 30 placings of 3 pairs of endings, and has a work of separation of 4.83 J/m² for this one", "Pt₂Si ends, before relaxing and in one cell of its face, in Pt₂Si, Pt₂Si at 2.0 Å", "Ta₂B ends, before relaxing and in one cell of its face, in Ta₄, B₂ at 1.2 Å, Ta₄ at 2.4 Å"], "other_endings": ["in the same DFT with Ta₂B ending in B, Ta₄ at 1.2 Å, B₂ at 2.4 Å (the cut goes through a plane of B₂, and leaves it partly filled, with B), which ranks 0.49 J/m² behind: contact potential −0.18 eV and work of separation 4.19 J/m², with a bare work function of 5.15 eV for Ta₂B and B–Pt nearest across (its joined cell's furthest atom, of B, moved 0.55 Å)", "in the same DFT with Ta₂B ending in B₂, Ta₄ at 1.2 Å, B₂ at 2.4 Å, which ranks 1.00 J/m² behind: contact potential +0.12 eV and work of separation 3.67 J/m², with a bare work function of 5.46 eV for Ta₂B and B–Pt nearest across (its joined cell's furthest atom, of B, moved 0.76 Å)"], "bonding": "shortest distance across 2.60 Å (Ta–Pt, the film's atom first); contacts within 1.17 times their covalent radii and 0.7 Å of both atoms' shortest: Ta–Pt 28.4 per nm² at 2.60–3.19 Å, Ta–Si 12.8 per nm² at 2.67–3.14 Å", "structure": {"cell_A": [[0.0, 5.954, 0.0], [-11.814, 0.0, 0.0], [0.0, 0.0, 35.84]], "symbols": "Pt Pt Si Pt Pt Si Pt Pt Si Pt Pt Si Pt Pt Si Pt Pt Si Pt Pt Si Pt Pt Si Pt Pt Si Pt Pt Si Pt Pt Si Pt Pt Si Pt Pt Si Pt Pt Si Pt Pt Si Pt Pt Si Pt Pt Si Pt Pt Si B B Ta Ta Ta Ta B B Ta Ta Ta Ta B B Ta Ta Ta Ta B B Ta Ta Ta Ta B B Ta Ta Ta Ta B B Ta Ta Ta Ta B B Ta Ta Ta Ta B B Ta Ta Ta Ta B B Ta Ta Ta Ta B B Ta Ta Ta Ta", "substrate_atoms": 54, "positions_from_the_learned_potential_A": [[-7.88, 1.57, 6.93], [-7.88, 4.38, 6.94], [-5.91, 2.98, 6.86], [-5.91, 4.48, 8.88], [-5.91, 1.47, 8.88], [-7.88, 0.0, 8.75], [-7.88, 1.48, 10.82], [-7.88, 4.47, 10.82], [-5.91, 2.98, 10.81], [-5.94, 4.52, 12.74], [-5.91, 1.5, 12.75], [-7.9, 0.01, 12.8], [-7.81, 1.54, 14.75], [-7.9, 4.57, 14.82], [-5.96, 3.05, 14.65], [-6.12, 5.47, 16.69], [-4.93, 2.85, 16.83], [-7.13, 1.72, 17.06], [-3.94, 1.57, 6.93], [-3.94, 4.38, 6.94], [-1.97, 2.98, 6.86], [-1.97, 4.48, 8.88], [-1.97, 1.47, 8.88], [-3.94, 0.0, 8.75], [-3.94, 1.48, 10.82], [-3.94, 4.47, 10.82], [-1.97, 2.98, 10.81], [-1.98, 4.42, 12.8], [-1.92, 1.46, 12.76], [-3.92, 0.0, 12.77], [-3.88, 1.53, 14.67], [-4.04, 4.56, 14.74], [-1.9, 2.83, 14.81], [-2.19, 4.36, 16.69], [-1.23, 1.9, 17.17], [-3.78, 0.31, 16.69], [-0.0, 1.57, 6.93], [-0.0, 4.38, 6.94], [-9.85, 2.98, 6.86], [-9.85, 4.48, 8.88], [-9.85, 1.47, 8.88], [-11.81, 0.0, 8.75], [-11.81, 1.48, 10.82], [-0.0, 4.47, 10.82], [-9.84, 2.98, 10.81], [-9.85, 4.45, 12.79], [-9.83, 1.5, 12.78], [-11.79, 5.94, 12.79], [-11.7, 1.43, 14.78], [-0.02, 4.41, 14.73], [-9.79, 3.06, 14.85], [-9.91, 4.58, 16.89], [-9.66, 1.5, 16.73], [-0.21, 5.75, 16.7], [-10.06, 4.84, 28.98], [-1.2, 1.86, 28.98], [-0.19, 3.83, 28.37], [-8.11, 5.86, 28.37], [-11.06, 0.85, 28.37], [-9.05, 2.88, 28.37], [-1.2, 1.87, 27.17], [-10.06, 4.84, 27.16], [-9.08, 0.88, 25.98], [-11.04, 2.86, 25.98], [-8.09, 3.85, 25.98], [-0.22, 5.83, 25.98], [-10.06, 4.84, 24.79], [-1.2, 1.86, 24.78], [-0.21, 3.85, 23.59], [-8.1, 5.83, 23.6], [-11.04, 0.88, 23.6], [-9.09, 2.86, 23.6], [-1.19, 1.87, 22.31], [-10.06, 4.84, 22.27], [-9.06, 0.88, 21.2], [-11.04, 2.85, 21.19], [-8.07, 3.85, 21.23], [-0.24, 5.82, 21.23], [-10.06, 4.84, 20.2], [-1.2, 1.86, 20.21], [-0.18, 3.84, 18.79], [-8.18, 5.82, 18.78], [-11.05, 0.82, 18.94], [-8.99, 2.9, 18.87], [-4.15, 4.84, 28.98], [-7.1, 1.86, 28.98], [-6.1, 3.83, 28.37], [-2.2, 5.86, 28.37], [-5.16, 0.85, 28.37], [-3.15, 2.88, 28.37], [-7.11, 1.87, 27.17], [-4.15, 4.84, 27.16], [-3.17, 0.88, 25.98], [-5.14, 2.86, 25.98], [-2.18, 3.85, 25.98], [-6.12, 5.83, 25.98], [-4.15, 4.84, 24.79], [-7.11, 1.86, 24.78], [-6.13, 3.86, 23.61], [-2.17, 5.83, 23.61], [-5.13, 0.88, 23.61], [-3.17, 2.86, 23.6], [-7.11, 1.86, 22.36], [-4.15, 4.85, 22.36], [-3.19, 0.89, 21.26], [-5.13, 2.86, 21.23], [-2.17, 3.87, 21.22], [-6.15, 5.83, 21.24], [-4.17, 4.86, 20.13], [-7.09, 1.85, 20.15], [-6.15, 3.85, 18.91], [-2.25, 5.89, 18.92], [-5.13, 0.87, 18.93], [-3.14, 2.89, 18.88]], "relaxed_positions_A": [[-7.88, 1.57, 6.93], [-7.88, 4.38, 6.94], [-5.91, 2.98, 6.86], [-5.91, 4.48, 8.88], [-5.91, 1.47, 8.88], [-7.88, 0.0, 8.75], [-7.88, 1.48, 10.82], [-7.88, 4.47, 10.82], [-5.91, 2.98, 10.81], [-5.92, 4.53, 12.75], [-5.9, 1.5, 12.75], [-7.9, 0.01, 12.8], [-7.81, 1.56, 14.72], [-7.9, 4.57, 14.8], [-5.97, 3.06, 14.65], [-6.17, 5.37, 16.75], [-4.97, 2.79, 16.87], [-7.11, 1.62, 17.04], [-3.94, 1.57, 6.93], [-3.94, 4.38, 6.94], [-1.97, 2.98, 6.86], [-1.97, 4.48, 8.88], [-1.97, 1.47, 8.88], [-3.94, 0.0, 8.75], [-3.94, 1.48, 10.82], [-3.94, 4.47, 10.82], [-1.97, 2.98, 10.81], [-1.98, 4.42, 12.82], [-1.91, 1.46, 12.78], [-3.9, -0.0, 12.78], [-3.9, 1.5, 14.69], [-4.02, 4.5, 14.75], [-1.93, 2.83, 14.83], [-2.15, 4.36, 16.71], [-1.14, 1.92, 17.29], [-3.85, 0.2, 16.69], [-0.0, 1.57, 6.93], [-0.0, 4.38, 6.94], [-9.85, 2.98, 6.86], [-9.85, 4.48, 8.88], [-9.85, 1.47, 8.88], [-11.81, 0.0, 8.75], [-11.81, 1.48, 10.82], [-0.0, 4.47, 10.82], [-9.84, 2.98, 10.81], [-9.85, 4.46, 12.78], [-9.84, 1.5, 12.8], [-11.8, 5.94, 12.81], [-11.71, 1.44, 14.84], [0.0, 4.4, 14.74], [-9.78, 3.05, 14.82], [-9.86, 4.62, 16.92], [-9.58, 1.59, 16.78], [-0.18, 5.74, 16.73], [-10.03, 4.87, 29.05], [-1.17, 1.89, 29.06], [-0.17, 3.86, 28.45], [-8.08, 5.89, 28.45], [-11.04, 0.88, 28.45], [-9.03, 2.91, 28.45], [-1.17, 1.89, 27.24], [-10.04, 4.87, 27.24], [-9.05, 0.9, 26.06], [-11.02, 2.89, 26.06], [-8.06, 3.88, 26.06], [-0.19, 5.86, 26.06], [-10.03, 4.87, 24.86], [-1.18, 1.89, 24.86], [-0.19, 3.89, 23.67], [-8.06, 5.86, 23.68], [-11.01, 0.9, 23.67], [-9.06, 2.88, 23.68], [-1.17, 1.9, 22.49], [-10.05, 4.87, 22.36], [-9.05, 0.91, 21.28], [-11.04, 2.87, 21.26], [-8.06, 3.87, 21.3], [-0.21, 5.88, 21.29], [-10.04, 4.87, 20.22], [-1.18, 1.9, 20.07], [-0.14, 3.89, 18.84], [-8.16, 5.8, 18.85], [-10.99, 0.83, 18.97], [-8.99, 2.93, 18.93], [-4.13, 4.87, 29.05], [-7.08, 1.89, 29.06], [-6.08, 3.86, 28.45], [-2.18, 5.89, 28.45], [-5.13, 0.88, 28.45], [-3.12, 2.91, 28.45], [-7.08, 1.89, 27.24], [-4.13, 4.87, 27.24], [-3.15, 0.9, 26.06], [-5.11, 2.89, 26.06], [-2.16, 3.88, 26.06], [-6.1, 5.86, 26.06], [-4.13, 4.87, 24.86], [-7.08, 1.89, 24.86], [-6.1, 3.88, 23.67], [-2.15, 5.85, 23.68], [-5.11, 0.9, 23.68], [-3.15, 2.88, 23.68], [-7.08, 1.89, 22.43], [-4.12, 4.87, 22.43], [-3.13, 0.91, 21.3], [-5.11, 2.86, 21.3], [-2.14, 3.87, 21.27], [-6.11, 5.84, 21.31], [-4.14, 4.87, 20.13], [-7.08, 1.87, 20.17], [-6.1, 3.9, 18.95], [-2.25, 5.9, 18.92], [-5.1, 0.87, 18.95], [-3.16, 2.96, 18.9]], "largest_force_eV_per_A": 0.062}, "notes_on_the_results": {"warnings": ["The joined cell has rearranged, moving an atom of Si in Pt₂Si by 1.8 Å, and another search could end elsewhere."]}, "run_times": ["structure search with the learned potential PET-MAD and D3 (114 atoms): 196 s on 16 vCPUs (Intel Xeon).", "r²SCAN+rVV10 relaxation of a slab in our DFT code, 7 runs (54 to 114 atoms): 100 to 889 s each on 16 vCPUs (AMD EPYC, Intel Xeon).", "r²SCAN+rVV10 single point of a slab in our DFT code, 7 runs (54 to 114 atoms): 90 to 583 s each on 16 vCPUs (Intel Xeon)."]}